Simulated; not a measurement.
{"material": "amorphous As₂₃Sb₂₀Se₅₇", "family": "selector and phase-change alloys", "design": {"base": "Se", "second": "As", "second_percent": 23, "third": "Sb", "third_percent": 20, "fourth": null, "fourth_percent": 0}, "nominal_atomic_percent": {"As": 23.0, "Sb": 20.0, "Se": 57.0}, "method": "One cell of this glass, which learned potentials quenched from the melt and DFT then relaxed. One cell's values scatter about the glass's. The melts were cooled under a load, which was chosen to bring six trial glasses near their measured densities. So fast a quench leaves more disorder than a real glass has, and the composition may really crystallise or unmix. VASP then calculated the cells in r²SCAN+rVV10 at one k-point, without spin. A cell counts as relaxed if no force is over 0.15 eV/Å. A learned potential proposes how the ions follow a strain or a field, and directions in which it slides are pinned. That can leave one cell's modulus a fifth too high. The moduli are Voigt's averages, an upper bound. Neighbours are counted within 0.4 Å of the sum of their covalent radii but not across four-membered rings, and their means are over the atoms. The mean bond length averages each kind of bond's median. The formation energy is from the elements' crystals and molecules, whose runs had their own cutoff and k-meshes, with no correction. The electrons' responses are plain r²SCAN's. The spectrum is of independent electrons on a finer mesh, with the empty bands raised by HSE06's shift. Tauc's line is fitted where α is 100,000 to 400,000 per cm. The index is at 1550 nm, from that spectrum alone. The index leaves out the defects' absorption, below the Tauc gap or under 0.25 eV in r²SCAN. A nearly gapless cell's index can be a fifth from the others'.", "check_against_measurements": {"summary": "Against measurements on chalcogenide films and glasses, this method's mean error, and its root-mean-square error in a change, were: density 3% low and 4% (32 cases, and 1 with no value); Young's modulus 14% low and 20% (32 cases); index 7% high and 11% (18 cases); dielectric constant κ 4% high and 24% (8 cases, and 2 with no value); Tauc gap 22% low and 29% (27 cases). Over amorphous materials of all sorts, they were 1% high and 2% for 50 bond lengths, and 1% high and 13% for 53 coordination numbers. Between like materials the Tauc gap did no better than predicting no change. There were too few cases to judge dielectric constant κ. No formation energy or thermal conductivity was compared.", "properties": {"density": {"bar": "met", "least_change_taken_as_resolved": "10%"}, "Young's modulus": {"bar": "missed, with an error in a change of 20%, against a bar of 13% and 44% for predicting no change", "least_change_taken_as_resolved": "22%"}, "refractive index": {"bar": "missed, with an error in a change of 11%, against a bar of 3.5% and 22% for predicting no change", "least_change_taken_as_resolved": "13%"}, "mean bond length": {"bar": "missed, with an error in a change of 2.7% among films, against a bar of 2% and 22% for predicting no change", "least_change_taken_as_resolved": "4%"}, "mean coordination number": {"bar": "missed, with an error in a change of 13% (15% among films), against a bar of 10% and 69% for predicting no change", "least_change_taken_as_resolved": "17%"}}, "failed": {"Tauc gap, between like materials": "an error in a change of 29%, against a bar of 9% and 24% for predicting no change"}}, "atoms_in_the_cell": {"As": 24, "Sb": 20, "Se": 58}, "density_g_per_cm3": 4.801, "youngs_modulus_gpa": 15.802, "mean_coordination": 2.471, "mean_bond_length_angstrom": 2.529, "formation_energy_ev_per_atom": -0.1, "static_dielectric_constant": 12.758, "refractive_index": 3.038, "tauc_gap_ev": 1.411, "bulk_modulus_gpa": 13.816, "shear_modulus_gpa": 6.034, "electronic_dielectric_constant": 8.782, "hse06_gap_between_levels_at_gamma_ev": 1.171, "failures": [], "structure_from_the_learned_potential": {"cubic_cell_side_angstrom": 14.474, "positions_angstrom": {"As": [[3.877, 10.229, 10.586], [7.462, 0.868, 9.696], [8.571, 4.443, 13.806], [12.0, 0.32, 6.87], [5.004, 4.741, 13.168], [7.9, 8.481, 9.714], [12.918, 5.822, 8.25], [8.453, 6.138, 10.475], [11.355, 2.54, 3.976], [9.505, 1.241, 12.898], [12.53, 4.642, 3.312], [10.153, 9.284, 9.092], [0.92, 12.533, 10.48], [6.218, 10.175, 4.095], [2.348, 10.074, 13.935], [11.735, 12.812, 3.925], [2.665, 6.569, 7.747], [3.265, 3.824, 11.628], [13.762, 8.47, 1.297], [10.373, 10.278, 1.416], [7.42, 11.955, 9.117], [10.512, 9.551, 5.639], [13.402, 9.078, 13.342], [8.914, 2.51, 6.451]], "Sb": [[3.835, 13.713, 4.322], [1.212, 3.229, 7.534], [14.28, 0.593, 2.805], [13.956, 9.393, 4.708], [6.309, 12.42, 1.357], [3.164, 0.418, 0.709], [6.895, 1.581, 1.21], [12.243, 3.481, 14.366], [2.161, 6.528, 5.084], [6.911, 5.175, 7.316], [1.293, 4.986, 14.216], [8.714, 7.213, 3.141], [4.609, 6.275, 2.19], [10.986, 11.46, 12.373], [5.313, 8.427, 11.975], [4.096, 13.653, 9.471], [3.418, 9.753, 6.241], [12.814, 8.836, 10.187], [1.128, 13.803, 6.945], [12.749, 0.77, 10.423]], "Se": [[1.463, 12.485, 4.697], [14.059, 7.966, 8.081], [0.315, 4.81, 5.638], [9.502, 1.441, 0.799], [10.286, 7.742, 7.307], [1.773, 0.304, 10.068], [3.056, 1.434, 3.122], [8.002, 13.33, 10.989], [1.879, 9.353, 11.646], [7.588, 9.764, 11.733], [1.71, 2.645, 13.042], [13.122, 12.804, 9.675], [13.429, 5.376, 13.105], [4.028, 9.209, 3.718], [14.389, 4.347, 9.492], [11.028, 8.829, 12.973], [6.931, 14.182, 3.162], [4.66, 9.424, 14.28], [11.775, 8.003, 4.207], [12.23, 2.671, 6.222], [6.233, 5.333, 9.858], [14.213, 3.313, 2.125], [13.372, 11.478, 13.446], [1.615, 8.118, 0.761], [3.552, 4.336, 7.892], [10.677, 0.764, 8.859], [6.316, 14.228, 13.94], [12.506, 10.828, 6.339], [12.043, 14.096, 1.893], [7.155, 13.949, 7.736], [9.102, 3.377, 4.198], [8.296, 9.011, 1.32], [3.662, 12.451, 1.639], [5.568, 11.242, 6.202], [5.196, 1.305, 10.402], [4.667, 7.92, 7.619], [4.168, 12.266, 11.777], [9.543, 12.016, 14.458], [9.635, 11.418, 8.121], [4.19, 5.065, 4.439], [0.642, 14.264, 0.547], [11.817, 6.498, 10.359], [6.512, 2.659, 6.722], [1.656, 11.6, 8.331], [2.447, 6.068, 12.112], [3.394, 0.551, 6.707], [7.396, 8.344, 5.101], [10.297, 3.541, 12.267], [9.402, 4.481, 7.738], [9.74, 11.568, 3.387], [7.077, 5.466, 2.112], [11.666, 0.115, 12.756], [11.002, 5.139, 1.483], [8.213, 6.596, 12.823], [13.874, 10.626, 2.393], [4.099, 4.059, 0.815], [10.237, 14.105, 5.395], [6.809, 3.043, 12.909]]}}, "structure_relaxed_by_dft": {"cubic_cell_side_angstrom": 14.499, "positions_angstrom": {"As": [[3.931, 10.267, 10.832], [7.522, 0.774, 9.692], [8.569, 4.507, 13.826], [12.017, 0.218, 6.803], [4.975, 4.752, 13.208], [7.319, 8.607, 9.93], [12.969, 5.822, 8.156], [8.298, 6.362, 10.482], [11.387, 2.605, 3.975], [9.484, 1.301, 12.758], [12.596, 4.694, 3.287], [10.29, 9.223, 9.252], [0.975, 12.453, 10.514], [6.156, 10.25, 4.105], [2.482, 10.023, 14.271], [11.712, 12.8, 3.853], [2.627, 6.413, 7.859], [3.24, 3.83, 11.628], [13.726, 8.509, 1.263], [10.299, 10.349, 1.342], [7.638, 11.856, 8.974], [10.534, 9.631, 5.754], [13.507, 9.209, 13.333], [9.013, 2.517, 6.53]], "Sb": [[3.793, 13.765, 4.383], [1.225, 3.095, 7.502], [14.282, 0.6, 2.88], [13.898, 9.354, 4.614], [6.202, 12.534, 1.25], [3.166, 0.619, 0.866], [6.938, 1.689, 1.15], [12.26, 3.424, 14.38], [2.103, 6.472, 5.192], [7.051, 5.118, 7.392], [1.228, 4.993, 14.24], [8.674, 7.308, 3.116], [4.546, 6.278, 2.166], [10.973, 11.436, 12.328], [5.549, 8.507, 12.044], [4.26, 13.509, 9.784], [3.333, 9.662, 6.195], [12.983, 9.014, 9.793], [1.164, 13.721, 7.041], [12.782, 0.79, 10.366]], "Se": [[1.44, 12.525, 4.688], [14.167, 7.896, 7.747], [0.35, 4.63, 5.541], [9.523, 1.356, 0.636], [10.375, 7.796, 7.327], [1.896, 0.176, 10.09], [2.93, 1.515, 3.33], [7.886, 13.194, 10.97], [1.983, 9.387, 11.919], [7.744, 9.924, 11.915], [1.712, 2.628, 13.01], [13.227, 12.839, 9.697], [13.424, 5.281, 13.033], [4.022, 9.198, 3.677], [14.498, 4.38, 9.408], [11.161, 8.839, 12.909], [6.858, 14.32, 3.057], [4.739, 9.506, 0.132], [11.65, 8.096, 4.129], [12.293, 2.591, 6.209], [6.193, 5.258, 9.855], [14.235, 3.313, 2.082], [13.32, 11.603, 13.496], [1.56, 7.997, 0.878], [3.565, 4.183, 7.849], [10.711, 0.675, 8.802], [6.207, 14.403, 13.902], [12.614, 10.876, 6.303], [12.075, 14.096, 1.854], [7.208, 13.923, 7.708], [9.19, 3.547, 4.312], [8.202, 9.098, 1.295], [3.574, 12.618, 1.617], [5.434, 11.214, 6.228], [5.27, 1.296, 10.402], [4.575, 7.859, 7.637], [4.221, 12.288, 12.117], [9.504, 12.085, 14.381], [9.948, 11.427, 8.255], [4.118, 5.072, 4.422], [0.642, 14.484, 0.579], [12.025, 6.635, 10.263], [6.595, 2.622, 6.734], [1.66, 11.479, 8.358], [2.443, 6.071, 12.153], [3.452, 0.393, 6.827], [7.446, 8.469, 5.123], [10.313, 3.642, 12.294], [9.452, 4.33, 8.062], [9.676, 11.62, 3.313], [7.027, 5.53, 2.143], [11.651, 0.178, 12.662], [11.038, 5.121, 1.471], [8.213, 6.664, 12.881], [13.858, 10.671, 2.317], [4.1, 4.007, 0.8], [10.235, 14.16, 5.329], [6.843, 3.112, 12.858]]}}, "run_times": ["melt and quench on a learned NEP in LAMMPS, and an anneal on PET-MAD-S 1.6, 6 runs (98 to 102 atoms): 1,037 to 1,105 s each on 4 vCPUs (AMD EPYC).", "r²SCAN+rVV10 relaxation in VASP, 6 runs (98 to 102 atoms): 384 to 907 s each on 16 vCPUs (AMD EPYC, Intel Xeon).", "r²SCAN response to a field in VASP, 4 runs (98 to 102 atoms): 1,882 to 3,195 s each on 16 vCPUs (AMD EPYC).", "r²SCAN+rVV10 force constants in VASP, 4 runs (98 to 102 atoms): 504 to 713 s each on 16 vCPUs (AMD EPYC).", "r²SCAN+rVV10 elastic constants in VASP, 6 runs (98 to 102 atoms): 573 to 1,424 s each on 16 vCPUs (AMD EPYC, Intel Xeon).", "HSE06 levels in VASP, 4 runs (98 to 102 atoms): 132 to 229 s each on 16 vCPUs (AMD EPYC, Intel Xeon).", "r²SCAN optical spectrum in VASP, 4 runs (98 to 102 atoms): 383 to 834 s each on 16 vCPUs (AMD EPYC, Intel Xeon)."]}